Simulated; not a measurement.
{"formula": "ZnTa2O6", "space_group": "Pbcn", "property": "vacancy", "of": {"defect": "Zn vacancy", "charge": 0}, "method": {"name": "r²SCAN supercell, relaxed in a fixed cell", "program": "dft", "known_error": "In 25 pure metals the vacancy's energy was 0.3 eV from the measured one on average and up to 1.1 eV off, and five vacancies other than O's in compounds with a gap were 0.2 to 1.1 eV too low; no alloy or metallic compound was checked, and of magnetic compounds only two oxides, whose O vacancies were 0.3 and 0.9 eV too high."}, "notes": ["It is in a supercell of 144 atoms that repeats every 10.1 Å.", "In the compound the chemical potential of Zn is at most its element's, and wherever it is lower, the vacancy costs less by as much.", "Only the neutral defect was calculated, though in a crystal with a gap a charged one may cost less.", "The values leave out spin–orbit coupling.", "The remaining notes are on the crystal's structure and ground state.", "In a wide-gap oxide of Ti, V, Nb, Ta, Mo or W, the gap in r²SCAN is typically 0 to 15% below the measured edge of absorption, by our tests."], "caution": "Some of these results are doubtful; see the notes after them.", "structure": {"cell": {"a": 4.707, "b": 17.119, "c": 5.059}, "sites": [["Zn", "4c", 0, 0.1022, 0.25], ["Ta", "4c", 0, 0.444, 0.25], ["Ta", "4c", 0, 0.7802, 0.25], ["O", "8d", 0.2187, 0.4646, 0.5719], ["O", "8d", 0.2299, 0.1286, 0.5987], ["O", "8d", 0.239, 0.2106, 0.0738]], "relaxed_in": "r²SCAN", "starting_structure": "a measured one from the Crystallography Open Database"}, "values": {"formation_energy_with_its_atom_put_in_its_element_eV": 6.69, "the_same_with_no_atom_moved_eV": 7.9, "element_as": "hcp Zn (space group P6_3/mmc)", "change_of_net_moment_muB": null}, "ground_state": {"method": "r²SCAN", "program": "dft", "energy_above_hull_meV_per_atom": 0, "magnetic_order": "none"}, "notes_on_the_results": {"notes": ["Relaxing moves the nearest atoms: 6 O by 0.11 Å outwards on average.", "It has no moment. A state with 2.0 μB lies 0.10 eV lower in this cell. It was set aside, since it lies higher once each has its estimated correction for band filling. That estimate is rough for such a vacancy, so its moment is unsure. The crystal's gap in r²SCAN is 3.53 eV, and the vacancy leaves 2.0 holes in the valence band or near it. Electrons or holes crowd the band of so small a cell, and an estimate of that, 0.21 eV, has been taken off the energy. Even so, the vacancy's energy can lie 0.5 eV from a lone one's.", "Many real oxides, nitrides and halides trap a hole on one or two anions beside a cation's vacancy, and a functional without exact exchange tends to spread it. So such a vacancy's empty levels may lie much deeper in the gap, and nothing here shows that it is a shallow acceptor.", "A learned potential (PET-OMat) gave DFT its first guess, and found no other low minimum by pushing the atoms around this vacancy. Four further starting structures for DFT had a new bond between two of the vacancy's anions. One of those gave the lowest form, though those anions moved apart again. Also relaxed: the same site from its first guess, 0.02 eV higher, but 0.19 eV lower without our estimates for crowded bands (its largest move is O's 0.24 Å); the same site from a starting structure with bonded anions, 0.39 eV higher (its largest move is O's 1.30 Å, its shortest new contact is O–O at 1.45 Å and its highest filled level lies about 0.5 eV above the valence band); the same site from a starting structure with bonded anions, 0.84 eV higher (its largest move is O's 0.72 Å and its shortest new contact is O–O at 1.47 Å); the same site from a starting structure with bonded anions, 1.16 eV higher."]}, "run_times": {"this_property": ["Choice of a supercell: 1 s on 16 vCPUs (Intel Xeon).", "The learned potential PET-OMat, relaxations of a supercell with a vacancy (143 atoms, 1 defect position): 83 s on 16 vCPUs (Intel Xeon).", "r²SCAN relaxation in a fixed cell, 8 runs (4 k-points): from 69 s (144 atoms, 7 steps) to 7.3 min (143 atoms, spin-polarised, 23 steps) on 16 vCPUs (AMD EPYC), summing to 25 min.", "r²SCAN single point, 18 runs: from 13 s (36 atoms, 64 k-points) to 4.2 min (143 atoms, 16 k-points, spin-polarised) on 16 vCPUs (AMD EPYC), summing to 28 min.", "Together these used 14 vCPU-hours.", "Its runs, timed or not, include those on the perfect crystal, but not any shared ones behind its element's energy."]}}